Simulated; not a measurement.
{"property": "adsorption energy", "adsorbate": "InMe3", "adsorbate_name": "trimethylindium", "adsorbate_formula": "C3H9In", "surface": "bare rutile GeO₂(110)", "series": ["Adsorption of the compounds MMe3 on bare rutile GeO₂(110), changing the central atom M", "Adsorption of InMe3 on the bare (110) faces of rutile oxides, changing the metal"], "definition": "The energy of the slab with one adsorbate, less those of the relaxed clean slab and the free adsorbate, so that a negative one means binding. It has no zero-point, thermal or spin–orbit term.", "method": "Plane-wave PAW DFT, with a dipole correction and Gaussian smearing of 0.01 eV, extrapolated to none. r²SCAN+rVV10 relaxed the slabs at a cutoff of 570 eV with the Γ point. rev-vdW-DF2, RPBE-D3, HSE06-D3 and ωB97M-V are self-consistent single points on those structures, at 510 eV (570 for ωB97M-V). D3 is the dftd3 library's, with zero damping for RPBE and Becke–Johnson damping for HSE06. The free adsorbate is in a box, at Γ, relaxed from a conformer that the learned potential OrbMol chose. The DFT code's cutoffs are the middle of a smooth edge, and its single points have its search for lower electronic states. The slab's runs have no spin, and that with the adsorbate was tested for a magnetic state.", "slab": "The slab was cut from the bulk crystal, with 4 trilayers, of which the lowest 2 are held. Its back is bare and relaxed. Its cell has 96 O and 48 Ge, and one adsorbate on one side, which is 0.93 per nm².", "search": "The learned potential PET-MAD with D3 and another learned potential proposed poses from 240 starts and 48 further moves. DFT took a few steps in 16 trials, and went on to relax 12. The search was for the whole molecule, and didn't look for its reactions, whose products may lie much lower. Starts were put in contact, so a barrier may lie between the gas and a structure here.", "known_errors": "Against 25 measured energies of small molecules on bare MgO, TiO₂ and ZnO, r²SCAN+rVV10 passed our check. It missed them by 0.12 eV on average (20% of their mean), always binding too strongly, and changes between like cases by 0.08 eV (23%). The other methods' errors in the energies were 9% in rev-vdW-DF2, 17% in RPBE-D3, 24% in HSE06-D3 and 19% in ωB97M-V. None of those adsorbates split or took the slab's atoms, so this case counts as unchecked. In 76 adsorptions of molecules on silicon and, less often, its oxide and nitride, mostly weak ones, the mean differences from our values corrected to CCSD(T) were 8% (0.05 eV) for r²SCAN+rVV10, 10% for rev-vdW-DF2, 12% for ωB97M-V, 15% for RPBE-D3 and 17% for HSE06-D3. In 70 random cases, two searches that were at least as thorough as this one differed by over 0.05 eV in five (by up to 1.2 eV, or about 50%), and in a sixth only one of them found a minimum with the molecule whole. So a lower structure is missed in a few per cent or more. In 25 cases, 1.3 to 2 times the area moved the energy by 0.02 eV on average (1%), and 0.19 at most. In 27 cases on nine crystalline faces, a slab half as thick again moved it by 0.01 eV on average (1%) and 0.08 at most, but on rutile TiO₂(110) the thickness moved it by up to 0.3 eV (12%).", "notes": ["Binding on this face changes with the number of layers. On the bare slab, split water is bound about 0.1 eV (7%) more weakly than with five or six."], "outcome": "No start stayed whole when DFT relaxed it, even one that began with no bond to the surface, so there is no value for the whole adsorbate. The rest is for the lowest product of those starts or of the same at other sites, which needn't be the lowest that there is.", "energy_of_that_product_eV": {"r²SCAN+rVV10": -3.12, "rev-vdW-DF2": -2.84, "RPBE-D3": -2.7, "HSE06-D3": -3.09, "ωB97M-V": -3.18}, "agreement": "The 5 functionals agree on the sign. They span 0.48 eV, or 15% of r²SCAN+rVV10's value.", "in_r²SCAN+rVV10": {"geometry": {"about": "A bond here is a distance within 0.4 Å of the sum of two covalent radii, or 0.3 Å with H.", "binding": "It is split into C2H6In (bonded to the surface's O) and CH3 (bonded to the surface's Ge). Within the adsorbate 1 In–C bond opened. Within the slab 1 Ge–O bond opened.", "bonds_to_the_surface": {"adsorbate C (which had bonds to 3 H and 1 In) to surface Ge (which had bonds to 5 O)": {"ang": [1.93], "bond_index_ICOBI": [0.87]}, "adsorbate In (which had bonds to 3 C) to surface O (which had bonds to 2 Ge)": {"ang": [2.26, 2.29], "bond_index_ICOBI": [0.36, 0.35]}}, "height_of_its_lowest_C_over_the_outermost_O_ang": 1.08, "its_most_changed_bonds_free_and_adsorbed_ang": {"In–C": [[2.169, 2.136], [2.169, 2.145]]}, "largest_move_in_the_slab_but_for_H_ang": {"Ge": 0.62}, "shortest_distance_to_its_periodic_images_ang": 5.69}, "rVV10's_term_within_the_whole_eV": -0.49, "bader_charges_e": {"net_on_the_adsorbate's_atoms": 0.5, "at_its_closest_bonds_before_and_after": {"adsorbate C (which had bonds to 3 H and 1 In)": [-0.38, -0.39], "surface Ge (which had bonds to 5 O)": [2.53, 2.28], "adsorbate In (which had bonds to 3 C)": [1.23, 1.45], "surface O (which had bonds to 2 Ge)": [-1.23, -1.3]}}, "dipole_of_the_free_adsorbate_debye": 0.01, "shift_of_the_vacuum_level_on_adsorption_eV": -1.54, "other_relaxed_structures": [{"binding": "It is split into C2H6In (bonded to the surface's O) and CH3 (bonded to the surface's Ge). Within the adsorbate 1 In–C bond opened. Within the slab 1 Ge–O bond opened.", "energy_from_the_same_zero_eV": -2.9}], "structure": {"about": "In Å, from the slab's nearest atom, with z along the outward normal.", "cell_ang": [[10.619, 0.0, 0.0], [3.333, 10.083, 0.0], [0.0, 0.0, 33.0]], "adsorbate": ["In 3.34 -2.13 2.58", "C 4.27 -4.05 2.72", "H 5.26 -4.08 2.28", "H 3.64 -4.80 2.22", "H 4.36 -4.35 3.77", "C 2.72 -0.52 3.84", "H 3.46 -0.41 4.64", "H 1.74 -0.70 4.29", "H 2.69 0.40 3.26", "C -0.07 0.02 1.93", "H 0.55 0.82 2.32", "H 0.28 -0.94 2.30", "H -1.10 0.20 2.23"], "nearest_atoms_of_the_slab": ["Ge 0.00 0.00 0.00", "O 4.15 -0.94 0.84", "O 1.89 -2.49 0.84", "O -1.88 0.05 -0.37", "O -1.78 2.46 0.84", "O 5.49 -5.15 -0.30", "O 0.54 1.80 -0.35", "Ge 3.66 -5.06 -0.63", "O -0.48 -1.84 -0.31", "O 1.91 -0.10 -0.33", "O 4.13 -3.27 -0.38", "Ge 2.98 -1.66 -0.41", "Ge 5.99 -3.39 -0.65", "O 1.83 -4.95 -0.31", "O 3.17 -6.84 -0.30", "O -4.14 0.82 0.86", "Ge -2.96 1.64 -0.24", "O 7.80 -5.88 0.86", "Ge 0.64 -3.38 -0.24", "Ge 2.33 1.66 -0.65", "Ge -2.29 -1.70 -0.65", "O -0.47 -4.24 0.87", "O 7.82 -3.47 -0.32", "Ge -0.62 3.33 -0.24", "O 6.46 -1.61 -0.33", "O 0.02 -0.03 -2.38"]}}, "orbital_levels_from_the_vacuum_eV": {"about": "A thin slab's edges differ from a thick crystal's, and may be those of either face. An empty level within 1.2 eV of the vacuum is left out.", "r²SCAN+rVV10": {"clean_slab_over_the_whole_zone": {"highest_filled": -8.26, "lowest_empty": -5.97}, "free_adsorbate": {"highest_filled": -6.04, "lowest_empty": -1.29}, "with_the_adsorbate_on_the_mesh": {"highest_filled": -6.75, "lowest_empty": -4.43, "shares_of_those_on_the_adsorbate": [0.05, 0.02]}}, "HSE06": {"clean_slab_over_the_whole_zone": {"highest_filled": -9.12, "lowest_empty": -5.63}, "free_adsorbate": {"highest_filled": -6.61, "lowest_empty": -1.21}, "with_the_adsorbate_on_the_mesh": {"highest_filled": -7.34, "lowest_empty": -4.08, "shares_of_those_on_the_adsorbate": [0.89, 0.02]}}}, "runs_below": "They are those on the slab with its adsorbate, and any that ran out of memory. The references' had like inputs, and are left out with their warnings. The first steps were stopped after six on purpose, which the DFT code can call a failure.", "run_times": ["relaxations with a learned potential, and not DFT (157 atoms): 51 s on one shared H100.", "search for poses with the learned potential PET-MAD-S 1.6.0 and D3 (157 atoms): 1,354 s on 16 vCPUs (Intel Xeon).", "r²SCAN+rVV10 first steps from several poses in the DFT code, 5 runs (157 atoms): 272 to 910 s each on 8 vCPUs (AMD EPYC, Intel Xeon).", "r²SCAN+rVV10 relaxation, 12 runs (157 atoms): 205 to 963 s each on 8 vCPUs (AMD EPYC, Intel Xeon).", "r²SCAN+rVV10 single point, 2 runs (157 atoms): 235 to 397 s each on 8 vCPUs (Intel Xeon).", "rev-vdW-DF2 and RPBE single points (157 atoms): 143 s on 8 vCPUs (Intel Xeon).", "HSE06 single point (157 atoms): 402 s on 8 vCPUs (AMD EPYC).", "run in the DFT code that needed more memory: 953 s on 8 vCPUs (Intel Xeon).", "ωB97M-V single point (157 atoms): 898 s on 16 vCPUs (AMD EPYC)."]}